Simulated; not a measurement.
{"formula": "CaNi4Ga2", "space_group": "P4_2/mnm", "property": "electric field gradients and quadrupole couplings", "method": {"name": "r²SCAN", "program": "our DFT code", "known_error": "In our tests on 74 crystals, 83 quadrupole couplings of various elements lay typically 10% from the measured ones, and within 25% four times in five, though small ones can be far off."}, "notes": ["The gradients are for atoms at rest. Vzz is the tensor's principal value of largest size. A coupling is the size of eQVzz/h, for the isotope's tabulated quadrupole moment Q (Stone, IAEA, INDC(NDS)-0833, 2021).", "The gradient at Ni is less sure than the known error says. In our repeats of gradients over 0.3 × 10²¹ V/m² that passed our other checks, our DFT code's and VASP's sizes differed by over a quarter at 17 of 48 sites of Ni and 12 of 44 of Ir, against 4% of all others."], "caution": "Some of these results are doubtful; see the notes after them.", "values": {"sites": {"Ca": {"Vzz_1e21_V_per_m2": 0.92, "asymmetry": 0.49, "isotope": "43Ca", "quadrupole_coupling_size_MHz": 0.91, "highest_NQR_line_MHz": 0.19}, "Ni": {"Vzz_1e21_V_per_m2": -1.41, "asymmetry": 0.86, "isotope": "61Ni", "quadrupole_coupling_size_MHz": 5.51, "highest_NQR_line_MHz": 3.08}, "Ga": {"Vzz_1e21_V_per_m2": 9.72, "asymmetry": 0.2, "Vzz_axis": "at right angles to c", "isotope": "69Ga", "quadrupole_coupling_size_MHz": 40.2, "highest_NQR_line_MHz": 20.2}}}, "structure": {"cell": {"a": 7.215, "c": 3.772}, "sites": [["Ca", "2a", 0, 0, 0], ["Ni", "8i", 0.1441, 0.5884, 0], ["Ga", "4f", 0.2766, 0.2766, 0]], "relaxed_in": "r²SCAN", "starting_structure": "a calculated one from the Alexandria database"}, "ground_state": {"method": "r²SCAN", "program": "our DFT code", "energy_above_hull_meV_per_atom": 54, "magnetic_order": "none"}, "notes_on_the_results": {"notes": ["By Löwdin's projections, Ga's p orbital along the axis of Vzz holds 0.79 electrons, and the two across it 0.91 each on average. These counts move charge from anions to cations, so they compare only between sites with like neighbours, and to about 0.03 electron. In our tests an imbalance of under 0.2 electron followed the gradient poorly.", "At Ca and Ni, a coarser mesh of k-points may change the gradient by up to a quarter, or by 0.04 × 10²¹ V/m² where it is small.", "Where the asymmetry is near 1, Vzz's sign and axis say little."]}, "run_times": {"this_property": ["Our DFT code, r²SCAN single point with electric field gradients (14 atoms, 980 k-points): 32 s on 16 vCPUs (Intel Xeon).", "Our DFT code, r²SCAN single point with electric field gradients (14 atoms, 448 k-points): 74 s on 4 vCPUs (Intel Xeon).", "Our DFT code, r²SCAN single point (14 atoms, 448 k-points): 1.8 min on 4 vCPUs (Intel Xeon).", "Together these used 21 vCPU-minutes."]}}